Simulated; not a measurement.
{"formula": "KZn2TlSb2", "space_group": "P-3m1", "property": "refractive index and optical absorption", "method": {"name": "r²SCAN+rVV10 by independent particles, moved to HSE06's gap, without excitons, local fields, phonons or spin–orbit coupling", "program": "dft", "known_error": "In our tests on 54 crystals with direct gaps over 1.2 eV, it missed the refractive index measured below the gap by 3% on average, while Abbe numbers were about a quarter too high, and absorption near the edge was often only half the measured."}, "notes": ["If p, d or f levels of Tl and Sb form a band edge, spin–orbit coupling mixes them, which can brighten a weak or forbidden transition, though not one that parity forbids, and can shrink the spread between polarisations.", "The onsets share the error of HSE06's gap. In our tests on 56 compounds of Tl, Pb or Bi, HSE06 without spin–orbit coupling missed the measured gap by 0.5 eV on average, and was usually too wide.", "The remaining notes are on the crystal's structure and ground state.", "Without spin–orbit coupling, a narrow gap in r²SCAN+rVV10 of a compound of Sb, Te, Hg or Tl can be too wide as well as too narrow.", "With spin–orbit coupling a gap in r²SCAN+rVV10 is usually too narrow, so it needn't be nearer the real one than the gap without."], "caution": "Some of these results are doubtful; see the notes after them.", "values": {"refractive_index_at_long_wavelengths": 3.57, "electronic_permittivity": 12.7, "refractive_index_at_589_nm": 4.43, "refractive_index_at_589_nm_by_polarisation": {"across c": 4.84, "along c": 3.5}, "birefringence_at_long_wavelengths": 0.81, "birefringence_at_589_nm": 1.331, "abbe_number": null, "onset_of_direct_absorption_at_1_per_μm_eV": 1.29, "onset_above_band_gap_eV": 0.45, "onset_of_direct_absorption_at_10_per_μm_eV": 1.73, "direct_absorption_at_589_nm_per_μm": 31, "efficiency_of_an_ideal_solar_cell_0.5_μm_thick_by_direct_absorption_percent": 18.3}, "structure": {"cell": {"a": 4.497, "c": 10.15}, "sites": [["K", "1a", 0, 0, 0], ["Zn", "2d", "1/3", "2/3", 0.2638], ["Tl", "1b", 0, 0, 0.5], ["Sb", "2d", "1/3", "2/3", 0.7449]], "relaxed_in": "r²SCAN+rVV10", "starting_structure": "a calculated one from the Alexandria database"}, "ground_state": {"method": "r²SCAN+rVV10", "program": "dft", "energy_above_hull_meV_per_atom": 17, "magnetic_order": "none"}, "notes_on_the_results": {"notes": ["Every transition is moved up by 0.22 eV, which makes the least direct gap 1.18 eV, as in HSE06. The band gap in HSE06 is 0.84 eV, and without phonons nothing is absorbed between the two.", "The transition across r²SCAN+rVV10's least direct gap, at A, is weak: its Kane energy 2|p|²/m is 0.66 eV, as a mean over polarisations (0.00 across c and 2.0 along c). The first transition at that point whose mean Kane energy is 1 eV or more lies 0.09 eV higher.", "Some polarisation reaches 1 per μm at 1.29 eV, and at 1.63 eV all of them do, a spread of 0.34 eV. By axis, it is first reached at 1.29 eV across c and 1.63 eV along c.", "Up to 8 eV, the mean ε₂, smoothed by 0.1 eV, has a peak of 19 at 3.2 eV.", "Light of 589 nm lies above the direct gap, so the index there is the real part of a complex one, which we haven't tested and which can change fast with the wavelength. The mean index doesn't rise from 656 nm to 486, where it is 4.72 and 4.23, so it has no Abbe number.", "Sunlight (AM1.5G) offers 52.4 mA/cm² above the band gap of 0.84 eV, of which a film 500 nm thick on a mirror, with no reflection at its front, absorbs 36.3 by direct transitions. With only the radiative loss of a perfect absorber with that gap, a film's efficiency would be 18.3%. With so indirect a gap a real film also absorbs with a phonon's help, as silicon does, and could be far more efficient.", "Spin–orbit coupling, which is left out, narrows the least direct gap by 0.13 eV, and may move the onsets by as much."]}, "run_times": {"this_property": ["HSE06 single point with band energies (6 atoms, 108 k-points, bands at 6 k-points): 25 s on 16 vCPUs (Intel Xeon).", "r²SCAN+rVV10 single point with independent-particle optics (6 atoms, 243 k-points, 70 bands, k·p interpolation between the k-points): 34 s on 4 vCPUs (Intel Xeon).", "r²SCAN+rVV10 single point with independent-particle optics (6 atoms, 243 k-points, 1 k-point for the optics, 11 empty bands): 19 s on 4 vCPUs (Intel Xeon).", "Together these used 10 vCPU-minutes."]}}